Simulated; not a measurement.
{"formula": "Ag2GeSiTe4", "space_group": "Fmm2", "property": "band gap under pressure", "method": {"name": "r²SCAN+rVV10, from cells of slightly less and more volume with the shape and atoms relaxed, at 0 K", "program": "dft", "known_error": "In our tests of r²SCAN on nine mostly stiff crystals without moments, the gap's dE/d ln V was on average 1.0 eV from the measured one and its dE/dP 7 meV per GPa, though a soft crystal's error per GPa can be many times that."}, "notes": ["The remaining notes are on the crystal's structure and ground state.", "The ground state's two gaps alone don't show whether spin–orbit coupling has inverted the bands.", "r²SCAN+rVV10 puts Cu's and Ag's filled d levels too high, so such a compound's gap is typically 0.6 to 1.1 eV too narrow, and can close."], "caution": "Some of these results are doubtful; see the notes after them.", "values": {"gap_slope_with_pressure_meV_per_GPa": 2.2, "gap_slope_with_log_volume_eV": -0.08, "least_direct_gap_slope_with_log_volume_eV": -0.67, "hydrostatic_bulk_modulus_GPa": 37.1}, "structure": {"cell": {"a": 8.201, "b": 9.843, "c": 11.857}, "sites": [["Ag", "8b", 0.25, 0.25, 0], ["Ge", "4a", 0, 0, 0.2319], ["Si", "4a", 0, 0, 0.7604], ["Te", "8c", 0, 0.2222, 0.6589], ["Te", "8d", 0.2497, 0, 0.8922]], "relaxed_in": "r²SCAN+rVV10", "starting_structure": "a calculated one from the Alexandria database"}, "ground_state": {"method": "r²SCAN+rVV10", "program": "dft", "energy_above_hull_meV_per_atom": 72, "band_gap_eV": 0.14, "band_gap_with_spin_orbit_eV": 0.07, "magnetic_order": "none"}, "notes_on_the_results": {"notes": ["With 1% less and more volume (steps of 0.01 in ln V), and the shape and atoms relaxed, the pressure changes by +0.38 and −0.36 GPa, which is a bulk modulus of 37.1 GPa. Each 1% of volume changes a by 0.35%, b by 0.06% and c by 0.59%.", "The r²SCAN+rVV10 gap changes by +1 meV when squeezed and by 0 meV when stretched, so dE/d ln V is −0.08 eV and dE/dP is 2.2 meV per GPa.", "The least direct gap changes by +7 meV when squeezed and by −6 meV when stretched, so its dE/d ln V is −0.67 eV and its dE/dP is 18.0 meV per GPa.", "A slope of under 1 eV in the volume is within the method's error, so even its sign is unsure.", "Spin–orbit coupling may invert the bands, and these values, which leave it out, could then be far off."]}, "run_times": {"this_property": ["r²SCAN+rVV10 relaxation in a fixed cell, 8 runs (8 atoms, 192 k-points): from 8 s (1 step) to 30 s (6 steps) on 16 vCPUs (AMD EPYC), summing to 2.2 min.", "r²SCAN+rVV10 single point with band energies, 3 runs (8 atoms, 96 k-points, bands at 115 k-points): 12 to 15 s each on 16 vCPUs (AMD EPYC), summing to 40 s.", "Together these used 46 vCPU-minutes."]}}